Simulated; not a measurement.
{"formula": "AgInSe2", "space_group": "I-42d", "property": "the electronic and static permittivities, Born charges and optical vibrations at Γ", "method": {"name": "a repeat of the dielectric response, starting from the crystal as relaxed in r²SCAN+rVV10", "program": "VASP 6.6.1; our DFT code", "as_run": ["The electronic permittivity wasn't repeated. In r²SCAN+rVV10 the least direct gap is only 0.36 eV, and under 1 eV VASP's response needs more k-points than we give it time for. The ions' part of the permittivity wasn't repeated. The response to a field didn't converge with the k-points."], "the_first_calculation_in_general": "Perturbation theory gives the electronic permittivity and, except in most magnets, the Born charges. Where it can't take the ground state's functional, another stands in. Harmonic vibrations give the ions' part. Against measurements, r²SCAN's electronic permittivity was typically 5% off (HSE06's 2%), at worst 31% high or 66% low, and the top frequency 3%. Across 120 crystals, r²SCAN's static permittivity was typically 4% off below 20, and 21% above. Our DFT code gives the electrons' response and force constants. A repeat uses VASP. Our own scripts take slopes where runs give only forces or Berry phases, impose symmetry and sum rules, find the modes, and apply Gonze and Lee's formulas."}, "notes": ["VASP calculated the vibrations at Γ from displacements in r²SCAN+rVV10, for the crystal as our DFT code relaxed it."], "caution": "Some of these results are doubtful; see the notes after them.", "values": {"lowest_optical_vibration_at_Γ_in_cm⁻¹": 18, "highest_vibration_at_Γ_without_the_longitudinal_shift_in_cm⁻¹": 212}, "structure": {"cell": {"a": 6.124, "c": 11.774}, "sites": [["Ag", "4a", 0, 0, 0], ["In", "4b", 0, 0, 0.5], ["Se", "8d", 0.2556, 0.25, 0.125]], "relaxed_in": "r²SCAN+rVV10", "starting_structure": "a measured one from the Crystallography Open Database"}, "notes_on_the_results": {"notes": ["The electronic permittivity wasn't repeated. In r²SCAN+rVV10 the least direct gap is only 0.36 eV, and under 1 eV VASP's response needs more k-points than we give it time for. The ions' part of the permittivity wasn't repeated. The response to a field didn't converge with the k-points.", "The Born charges weren't repeated either, so only the lowest and highest transverse frequencies count as repeated.", "Optical vibrations at Γ in cm⁻¹, each with the element that has the largest share of its kinetic energy: 18 (×2, 64% Ag), 42 (46% Ag), 51 (66% Ag), 60 (×2, 52% In), 113 (×2, 57% Ag), 128 (47% In), 145 (67% Se), 150 (100% Se), 155 (×2, 69% Se), 167 (100% Se), 191 (100% Se), 199 (×2, 52% Se), 205 (63% Se), 210 (70% Se), 212 (×2, 68% Se). In a polar crystal these are the transverse frequencies.", "The lowest frequency is too near zero to tell whether the crystal would distort, since for such a vibration a real one under 20 cm⁻¹ can't be told from an imaginary one."], "on_the_method": {"caveats": ["The lowest frequency is too near zero to tell whether the crystal would distort, since for such a vibration a real one under 20 cm⁻¹ can't be told from an imaginary one."]}}, "run_times": {"this_calculation": ["Our DFT code, r²SCAN+rVV10 finite-difference Γ-point phonons with their ground state (8 atoms, 800 k-points): 4.8 min on 16 vCPUs (AMD EPYC)."]}}